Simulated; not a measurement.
{"formula": "Cs2Mo4O13", "space_group": "P-1", "property": "refractive index and optical absorption", "method": {"name": "r²SCAN by independent particles, moved to HSE06's gap, without excitons, local fields, phonons or spin–orbit coupling", "program": "dft", "known_error": "In our tests on 54 crystals with direct gaps over 1.2 eV, it missed the refractive index measured below the gap by 3% on average, while Abbe numbers were about a quarter too high, and absorption near the edge was often only half the measured."}, "notes": ["The onsets share the error of HSE06's gap. In our tests on 35 oxides of early transition metals to which it gave over 4 eV, HSE06's gap was always wider than the measured one, mostly an edge of absorption, by 1.0 eV on average.", "Coordinates of k are in the reciprocal axes of the conventional cell.", "The remaining notes are on the crystal's structure and ground state.", "In a wide-gap oxide of Ti, V, Nb, Ta, Mo or W, the gap in r²SCAN is typically 0 to 15% below the measured edge of absorption, by our tests."], "structure": {"cell": {"a": 8.457, "b": 8.734, "c": 10.479, "alpha": 106.52, "beta": 103.52, "gamma": 109.4}, "sites": [["Cs", "2i", 0.0767, 0.1257, 0.3046], ["Cs", "2i", 0.3518, 0.8078, 0.5845], ["Mo", "2i", 0.1213, 0.4387, 0.7328], ["Mo", "2i", 0.1486, 0.7125, 0.0511], ["Mo", "2i", 0.4643, 0.2852, 0.965], ["Mo", "2i", 0.4963, 0.5815, 0.2866], ["O", "2i", 0.0035, 0.7818, 0.3725], ["O", "2i", 0.0129, 0.5416, 0.6567], ["O", "2i", 0.0148, 0.7781, 0.9539], ["O", "2i", 0.0183, 0.4318, 0.8859], ["O", "2i", 0.2754, 0.8971, 0.2058], ["O", "2i", 0.2987, 0.7003, 0.9316], ["O", "2i", 0.3115, 0.4921, 0.6647], ["O", "2i", 0.3498, 0.0679, 0.8534], ["O", "2i", 0.3504, 0.3963, 0.872], ["O", "2i", 0.3508, 0.4845, 0.3586], ["O", "2i", 0.3594, 0.6173, 0.138], ["O", "2i", 0.3864, 0.2027, 0.5902], ["O", "2i", 0.392, 0.3068, 0.1094]], "relaxed_in": "r²SCAN", "starting_structure": "a calculated one from the Materials Project"}, "values": {"refractive_index_at_long_wavelengths": 1.98, "electronic_permittivity": 3.93, "refractive_index_at_589_nm": 2.04, "refractive_index_at_589_nm_by_polarisation": {"at 12° from a": 2.01, "nearly perpendicular to the ac plane": 2.05, "at 25° from c": 2.05}, "birefringence_at_long_wavelengths": 0.042, "birefringence_at_589_nm": 0.042, "abbe_number": 25, "onset_of_direct_absorption_at_1_per_μm_eV": 4.63, "onset_above_band_gap_eV": 0.02, "onset_of_direct_absorption_at_10_per_μm_eV": 4.98, "direct_absorption_at_589_nm_per_μm": 0, "efficiency_of_an_ideal_solar_cell_0.5_μm_thick_by_direct_absorption_percent": 0.0}, "ground_state": {"method": "r²SCAN", "program": "dft", "energy_above_hull_meV_per_atom": 3, "magnetic_order": "none"}, "notes_on_the_results": {"notes": ["Every transition is moved up by 1.09 eV, which makes the least direct gap 4.62 eV, as in HSE06. That is also its band gap.", "The transition across r²SCAN's least direct gap, at a point near k = (0.28, −0.05, 0.3), is weak: its Kane energy 2|p|²/m is 0.06 eV, as a mean over polarisations. That is summed over the 2 transitions within about 0.03 eV of the lowest. The first transition at that point whose mean Kane energy is 1 eV or more lies 0.92 eV higher.", "Some polarisation reaches 1 per μm at 4.62 eV, and at 4.85 eV all of them do, a spread of 0.22 eV. The first polarisation lies at 44° from c and the last at 35° from b, 86° apart.", "Up to 12 eV, the mean ε₂, smoothed by 0.1 eV, has peaks of 6.5 at 6.5 eV and 4.7 at 9.4 eV."]}, "run_times": {"this_property": ["HSE06 single point with band energies (38 atoms, 12 k-points, bands at 8 k-points): 41 s on 32 vCPUs (AMD EPYC).", "r²SCAN single point with independent-particle optics (38 atoms, 36 k-points, 323 bands, k·p interpolation between the k-points): 95 s on 16 vCPUs (AMD EPYC).", "r²SCAN single point with independent-particle optics (38 atoms, 36 k-points, 1 k-point for the optics, 112 empty bands): 48 s on 16 vCPUs (AMD EPYC).", "Together these used 60 vCPU-minutes."]}}